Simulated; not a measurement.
{"material": "amorphous In₂O₃ on 4H-SiC", "family": "amorphous insulators on GaN and silicon carbide", "design": {"channel": "4H-SiC", "host": "In", "guest": null, "share": 0.4, "nitrogen": 0}, "what": "one periodic stack of amorphous In₂O₃ and 4H-SiC(0001), with two interfaces", "formula": "In44C120H24O78Si120", "method": "Quenched from the melt with the learned potential PET-MAD, and partly relaxed in r²SCAN with the channel's inner planes held. The barriers use this stack's line-up, HSE06 edges for the channel, and dielectric-dependent PBE0 edges for the vibrating glass. The channel is two mirrored halves, whose backs are capped with hydrogen and face each other across a gap.", "check_against_measurements": {"summary": "Barriers for holes were compared with 18 photoemission values from three groups, mostly of simple oxides on GaN. A change of insulator within one group's values was 0.63 eV off, against 1.03 eV for predicting no change, but among the metal oxides alone it was hardly better than predicting no change. Barriers for electrons failed the same check (1.6 eV off, no better than no change), and oxynitrides, the interface's own dipole and the other properties are unchecked.", "properties": {"barrier for holes": {"bar": "missed, with an error in a change of 0.63 eV, where 0.5 was allowed and predicting no change gives 1.03", "least_change_taken_as_resolved": "0.65 eV"}}, "failed": {"barrier for electrons": "an error in a change of 1.63 eV, against a bar of 0.50 and 1.60 for predicting no change"}}, "caveats": ["The hybrid's gaps of these glasses can miss those of real films by about 2 eV either way. Silica's is 9.9 eV against a measured 8.9 (Afanas'ev and Stesmans, 2000), and MgO's barriers on GaN are 2.3 eV for holes and 0.1 for electrons, against a measured 1.2 and 2.8 (Supardan and colleagues, 2019)."], "caution": "Some of these results are doubtful; see the notes after them.", "quench_ps": 13.8, "barriers_ev": {"electrons": -3.31, "holes": 2.525}, "r2scan_gap_at_one_k_point_ev": 0.082, "largest_force_left_ev_angstrom": 0.105, "structure_from_learned_potential": {"lattice_angstrom": [[9.228, 5.328, 0.0], [-9.228, 5.328, 0.0], [0.0, 0.0, 46.899]], "sites_fractional": [["Si", 0.0015, 0.4981, 0.5862], ["Si", 0.1675, 0.8284, 0.5832], ["Si", 0.0026, 1.0, 0.5854], ["Si", 0.1696, 0.3327, 0.5848], ["Si", 0.3321, 0.664, 0.586], ["Si", 0.3329, 0.1654, 0.5838], ["Si", 0.5044, 0.5013, 0.5847], ["Si", 0.6674, 0.8351, 0.5868], ["Si", 0.5016, 0.004, 0.5846], ["Si", 0.6694, 0.3377, 0.5835], ["Si", 0.8396, 0.6716, 0.5846], ["Si", 0.8351, 0.1679, 0.5863], ["C", 0.1675, 0.6623, 0.5708], ["C", 0.3343, 1.0, 0.5706], ["C", 0.167, 0.1661, 0.5708], ["C", 0.3364, 0.5007, 0.5715], ["C", 0.4998, 0.8334, 0.5725], ["C", 0.5001, 0.3331, 0.5706], ["C", 0.6693, 0.6696, 0.5718], ["C", 0.8346, 0.0002, 0.5724], ["C", 0.6695, 0.1693, 0.5713], ["C", 0.8372, 0.5027, 0.5711], ["C", 0.0035, 0.836, 0.5705], ["C", 0.0017, 0.332, 0.5717], ["Si", 0.1667, 0.6652, 0.531], ["Si", 0.3336, 0.0001, 0.5307], ["Si", 0.1662, 0.1664, 0.5309], ["Si", 0.3338, 0.5004, 0.5312], ["Si", 0.4997, 0.8329, 0.5316], ["Si", 0.4998, 0.3333, 0.5307], ["Si", 0.667, 0.6676, 0.5314], ["Si", 0.8335, 1.0, 0.5316], ["Si", 0.6675, 0.1671, 0.531], ["Si", 0.8345, 0.5007, 0.531], ["Si", 0.0003, 0.834, 0.5307], ["Si", 0.0, 0.333, 0.5314], ["C", 0.1667, 0.5, 0.5173], ["C", 0.3333, 0.8333, 0.5173], ["C", 0.1667, 1.0, 0.5173], ["C", 0.3333, 0.3333, 0.5173], ["C", 0.5, 0.6667, 0.5173], ["C", 0.5, 0.1667, 0.5173], ["C", 0.6667, 0.5, 0.5173], ["C", 0.8333, 0.8333, 0.5173], ["C", 0.6667, 1.0, 0.5173], ["C", 0.8333, 0.3333, 0.5173], ["C", 0.0, 0.6667, 0.5173], ["C", 0.0, 0.1667, 0.5173], ["Si", 0.1667, 0.5, 0.4769], ["Si", 0.3333, 0.8333, 0.4769], ["Si", 0.1667, 1.0, 0.4769], ["Si", 0.3333, 0.3333, 0.4769], ["Si", 0.5, 0.6667, 0.4769], ["Si", 0.5, 0.1667, 0.4769], ["Si", 0.6667, 0.5, 0.4769], ["Si", 0.8333, 0.8333, 0.4769], ["Si", 0.6667, 1.0, 0.4769], ["Si", 0.8333, 0.3333, 0.4769], ["Si", 0.0, 0.6667, 0.4769], ["Si", 0.0, 0.1667, 0.4769], ["C", 0.1667, 0.6667, 0.4635], ["C", 0.3333, 0.0, 0.4635], ["C", 0.1667, 0.1667, 0.4635], ["C", 0.3333, 0.5, 0.4635], ["C", 0.5, 0.8333, 0.4635], ["C", 0.5, 0.3333, 0.4635], ["C", 0.6667, 0.6667, 0.4635], ["C", 0.8333, 0.0, 0.4635], ["C", 0.6667, 0.1667, 0.4635], ["C", 0.8333, 0.5, 0.4635], ["C", 0.0, 0.8333, 0.4635], ["C", 0.0, 0.3333, 0.4635], ["Si", 0.1667, 0.6667, 0.4232], ["Si", 0.3333, 0.0, 0.4232], ["Si", 0.1667, 0.1667, 0.4232], ["Si", 0.3333, 0.5, 0.4232], ["Si", 0.5, 0.8333, 0.4232], ["Si", 0.5, 0.3333, 0.4232], ["Si", 0.6667, 0.6667, 0.4232], ["Si", 0.8333, 0.0, 0.4232], ["Si", 0.6667, 0.1667, 0.4232], ["Si", 0.8333, 0.5, 0.4232], ["Si", 0.0, 0.8333, 0.4232], ["Si", 0.0, 0.3333, 0.4232], ["C", 1.0, 0.5, 0.41], ["C", 0.1667, 0.8333, 0.41], ["C", 0.0, 0.0, 0.41], ["C", 0.1667, 0.3333, 0.41], ["C", 0.3333, 0.6667, 0.41], ["C", 0.3333, 0.1667, 0.41], ["C", 0.5, 0.5, 0.41], ["C", 0.6667, 0.8333, 0.41], ["C", 0.5, 1.0, 0.41], ["C", 0.6667, 0.3333, 0.41], ["C", 0.8333, 0.6667, 0.41], ["C", 0.8333, 0.1667, 0.41], ["Si", 1.0, 0.5, 0.3696], ["Si", 0.1667, 0.8333, 0.3696], ["Si", 0.0, 0.0, 0.3696], ["Si", 0.1667, 0.3333, 0.3696], ["Si", 0.3333, 0.6667, 0.3696], ["Si", 0.3333, 0.1667, 0.3696], ["Si", 0.5, 0.5, 0.3696], ["Si", 0.6667, 0.8333, 0.3696], ["Si", 0.5, 1.0, 0.3696], ["Si", 0.6667, 0.3333, 0.3696], ["Si", 0.8333, 0.6667, 0.3696], ["Si", 0.8333, 0.1667, 0.3696], ["C", 0.1667, 0.6667, 0.3561], ["C", 0.3333, 0.0, 0.3561], ["C", 0.1667, 0.1667, 0.3561], ["C", 0.3333, 0.5, 0.3561], ["C", 0.5, 0.8333, 0.3561], ["C", 0.5, 0.3333, 0.3561], ["C", 0.6667, 0.6667, 0.3561], ["C", 0.8333, 0.0, 0.3561], ["C", 0.6667, 0.1667, 0.3561], ["C", 0.8333, 0.5, 0.3561], ["C", 0.0, 0.8333, 0.3561], ["C", 0.0, 0.3333, 0.3561], ["H", 0.1667, 0.6667, 0.3333], ["H", 0.3333, 0.0, 0.3333], ["H", 0.1667, 0.1667, 0.3333], ["H", 0.3333, 0.5, 0.3333], ["H", 0.5, 0.8333, 0.3333], ["H", 0.5, 0.3333, 0.3333], ["H", 0.6667, 0.6667, 0.3333], ["H", 0.8333, 0.0, 0.3333], ["H", 0.6667, 0.1667, 0.3333], ["H", 0.8333, 0.5, 0.3333], ["H", 0.0, 0.8333, 0.3333], ["H", 0.0, 0.3333, 0.3333], ["Si", 0.995, 0.4987, 0.0], ["Si", 0.1686, 0.8369, 0.9993], ["Si", 0.9972, 0.0038, 0.0005], ["Si", 0.1656, 0.3333, 0.0005], ["Si", 0.33, 0.668, 0.9987], ["Si", 0.3338, 0.1679, 0.9993], ["Si", 0.4969, 0.498, 0.9998], ["Si", 0.6641, 0.8293, 0.0003], ["Si", 0.5045, 0.0033, 0.9995], ["Si", 0.6639, 0.3344, 0.999], ["Si", 0.8343, 0.6689, 0.9989], ["Si", 0.8311, 0.1672, 0.9998], ["C", 0.164, 0.6671, 0.0127], ["C", 0.3353, 0.0011, 0.0129], ["C", 0.1667, 0.1682, 0.0137], ["C", 0.3321, 0.5026, 0.013], ["C", 0.4975, 0.8322, 0.0129], ["C", 0.4988, 0.3339, 0.0136], ["C", 0.6659, 0.6643, 0.0132], ["C", 0.8288, 0.9996, 0.0138], ["C", 0.6667, 0.1694, 0.0136], ["C", 0.8315, 0.5016, 0.0131], ["C", 0.0008, 0.8355, 0.0128], ["C", 0.9987, 0.3336, 0.0134], ["Si", 0.1663, 0.6668, 0.0532], ["Si", 0.3338, 0.0003, 0.0532], ["Si", 0.1669, 0.1671, 0.0535], ["Si", 0.3333, 0.5008, 0.0533], ["Si", 0.4993, 0.8329, 0.0532], ["Si", 0.4999, 0.3333, 0.0534], ["Si", 0.6667, 0.6659, 0.0534], ["Si", 0.8323, 0.0001, 0.0536], ["Si", 0.6665, 0.1672, 0.0534], ["Si", 0.8328, 0.5003, 0.0532], ["Si", 0.0002, 0.8335, 0.0532], ["Si", 0.9996, 0.3332, 0.0535], ["C", 0.1667, 0.5, 0.067], ["C", 0.3333, 0.8333, 0.067], ["C", 0.1667, 1.0, 0.067], ["C", 0.3333, 0.3333, 0.067], ["C", 0.5, 0.6667, 0.067], ["C", 0.5, 0.1667, 0.067], ["C", 0.6667, 0.5, 0.067], ["C", 0.8333, 0.8333, 0.067], ["C", 0.6667, 1.0, 0.067], ["C", 0.8333, 0.3333, 0.067], ["C", 0.0, 0.6667, 0.067], ["C", 0.0, 0.1667, 0.067], ["Si", 0.1667, 0.5, 0.1074], ["Si", 0.3333, 0.8333, 0.1074], ["Si", 0.1667, 1.0, 0.1074], ["Si", 0.3333, 0.3333, 0.1074], ["Si", 0.5, 0.6667, 0.1074], ["Si", 0.5, 0.1667, 0.1074], ["Si", 0.6667, 0.5, 0.1074], ["Si", 0.8333, 0.8333, 0.1074], ["Si", 0.6667, 1.0, 0.1074], ["Si", 0.8333, 0.3333, 0.1074], ["Si", 0.0, 0.6667, 0.1074], ["Si", 0.0, 0.1667, 0.1074], ["C", 0.1667, 0.6667, 0.1208], ["C", 0.3333, 0.0, 0.1208], ["C", 0.1667, 0.1667, 0.1208], ["C", 0.3333, 0.5, 0.1208], ["C", 0.5, 0.8333, 0.1208], ["C", 0.5, 0.3333, 0.1208], ["C", 0.6667, 0.6667, 0.1208], ["C", 0.8333, 0.0, 0.1208], ["C", 0.6667, 0.1667, 0.1208], ["C", 0.8333, 0.5, 0.1208], ["C", 0.0, 0.8333, 0.1208], ["C", 0.0, 0.3333, 0.1208], ["Si", 0.1667, 0.6667, 0.1611], ["Si", 0.3333, 0.0, 0.1611], ["Si", 0.1667, 0.1667, 0.1611], ["Si", 0.3333, 0.5, 0.1611], ["Si", 0.5, 0.8333, 0.1611], ["Si", 0.5, 0.3333, 0.1611], ["Si", 0.6667, 0.6667, 0.1611], ["Si", 0.8333, 0.0, 0.1611], ["Si", 0.6667, 0.1667, 0.1611], ["Si", 0.8333, 0.5, 0.1611], ["Si", 0.0, 0.8333, 0.1611], ["Si", 0.0, 0.3333, 0.1611], ["C", 1.0, 0.5, 0.1744], ["C", 0.1667, 0.8333, 0.1744], ["C", 0.0, 0.0, 0.1744], ["C", 0.1667, 0.3333, 0.1744], ["C", 0.3333, 0.6667, 0.1744], ["C", 0.3333, 0.1667, 0.1744], ["C", 0.5, 0.5, 0.1744], ["C", 0.6667, 0.8333, 0.1744], ["C", 0.5, 1.0, 0.1744], ["C", 0.6667, 0.3333, 0.1744], ["C", 0.8333, 0.6667, 0.1744], ["C", 0.8333, 0.1667, 0.1744], ["Si", 1.0, 0.5, 0.2147], ["Si", 0.1667, 0.8333, 0.2147], ["Si", 0.0, 0.0, 0.2147], ["Si", 0.1667, 0.3333, 0.2147], ["Si", 0.3333, 0.6667, 0.2147], ["Si", 0.3333, 0.1667, 0.2147], ["Si", 0.5, 0.5, 0.2147], ["Si", 0.6667, 0.8333, 0.2147], ["Si", 0.5, 1.0, 0.2147], ["Si", 0.6667, 0.3333, 0.2147], ["Si", 0.8333, 0.6667, 0.2147], ["Si", 0.8333, 0.1667, 0.2147], ["C", 0.1667, 0.6667, 0.2282], ["C", 0.3333, 0.0, 0.2282], ["C", 0.1667, 0.1667, 0.2282], ["C", 0.3333, 0.5, 0.2282], ["C", 0.5, 0.8333, 0.2282], ["C", 0.5, 0.3333, 0.2282], ["C", 0.6667, 0.6667, 0.2282], ["C", 0.8333, 0.0, 0.2282], ["C", 0.6667, 0.1667, 0.2282], ["C", 0.8333, 0.5, 0.2282], ["C", 0.0, 0.8333, 0.2282], ["C", 0.0, 0.3333, 0.2282], ["H", 0.1667, 0.6667, 0.251], ["H", 0.3333, 0.0, 0.251], ["H", 0.1667, 0.1667, 0.251], ["H", 0.3333, 0.5, 0.251], ["H", 0.5, 0.8333, 0.251], ["H", 0.5, 0.3333, 0.251], ["H", 0.6667, 0.6667, 0.251], ["H", 0.8333, 0.0, 0.251], ["H", 0.6667, 0.1667, 0.251], ["H", 0.8333, 0.5, 0.251], ["H", 0.0, 0.8333, 0.251], ["H", 0.0, 0.3333, 0.251], ["In", 0.663, 0.1991, 0.6467], ["O", 0.3679, 0.0435, 0.7757], ["O", 0.3863, 0.9922, 0.8985], ["O", 0.8601, 0.7169, 0.8583], ["In", 0.1472, 0.4724, 0.6471], ["O", 0.1558, 0.0294, 0.6819], ["O", 0.0553, 0.0369, 0.741], ["O", 0.6576, 0.812, 0.9657], ["O", 0.1603, 0.3848, 0.8484], ["O", 0.7437, 0.4771, 0.907], ["In", 0.4966, 0.9087, 0.8748], ["In", 0.7209, 0.5366, 0.6455], ["O", 0.9063, 0.6568, 0.7265], ["O", 0.7998, 0.8318, 0.9177], ["In", 0.58, 0.4011, 0.8781], ["O", 0.0807, 0.7923, 0.9068], ["In", 0.5657, 0.3719, 0.7033], ["O", 0.1836, 0.3351, 0.6195], ["In", 0.2799, 0.7233, 0.7012], ["O", 0.5204, 0.0037, 0.9648], ["O", 0.169, 0.8141, 0.6171], ["O", 0.0985, 0.5456, 0.6855], ["O", 0.8257, 0.1688, 0.965], ["In", 0.9691, 0.2743, 0.8821], ["O", 0.0373, 0.4672, 0.7924], ["In", 0.3544, 0.8746, 0.9376], ["O", 0.2516, 0.3843, 0.675], ["O", 0.7086, 0.3932, 0.7359], ["O", 0.5252, 0.5335, 0.8498], ["O", 0.3353, 0.1675, 0.9652], ["In", 0.9066, 0.4715, 0.7084], ["O", 0.5773, 0.5278, 0.6765], ["In", 0.1963, 0.5797, 0.8233], ["O", 0.7594, 0.3984, 0.6747], ["In", 0.943, 0.6054, 0.8855], ["In", 0.7511, 0.0858, 0.7095], ["O", 0.8362, 0.8228, 0.6784], ["O", 0.5094, 0.834, 0.915], ["O", 0.9889, 0.4551, 0.9073], ["In", 0.9888, 0.7493, 0.8216], ["O", 0.3099, 0.6815, 0.7447], ["O", 0.5178, 0.4985, 0.6195], ["O", 0.1984, 0.7773, 0.8062], ["In", 0.71, 0.9811, 0.9375], ["O", 0.004, 0.5749, 0.844], ["O", 0.3294, 0.6572, 0.6215], ["In", 0.3668, 0.0492, 0.6987], ["O", 0.2692, 0.2009, 0.8068], ["O", 0.9418, 0.1389, 0.6844], ["O", 0.5057, 0.0162, 0.6194], ["In", 0.3696, 0.3384, 0.6464], ["O", 0.5016, 0.9888, 0.8337], ["In", 0.8493, 0.9993, 0.6489], ["O", 0.3155, 0.6716, 0.963], ["O", 0.6733, 0.893, 0.8552], ["In", 0.7994, 0.3287, 0.9363], ["O", 0.8399, 0.6799, 0.9637], ["In", 0.2041, 0.9922, 0.8845], ["In", 0.8449, 0.3958, 0.8171], ["In", 0.7502, 0.5754, 0.7616], ["O", 0.7331, 0.5016, 0.8057], ["O", 0.3673, 0.6871, 0.855], ["O", 0.0015, 0.489, 0.6205], ["O", 0.8995, 0.2887, 0.7288], ["In", 0.5491, 0.7196, 0.826], ["O", 0.324, 0.1599, 0.6189], ["In", 0.3431, 0.5017, 0.877], ["O", 0.4725, 0.4618, 0.9081], ["O", 0.1737, 0.8437, 0.9639], ["O", 0.4924, 0.3442, 0.7718], ["O", 0.1468, 0.9624, 0.8418], ["In", 0.0151, 0.8799, 0.9402], ["O", 0.7386, 0.9086, 0.7311], ["In", 0.6398, 0.7252, 0.7008], ["O", 0.009, 0.9995, 0.6208], ["In", 0.9944, 0.297, 0.7665], ["O", 0.5546, 0.0853, 0.7229], ["O", 0.8322, 0.2434, 0.846], ["O", 0.4866, 0.4915, 0.9649], ["In", 0.2663, 0.1792, 0.7616], ["O", 0.6641, 0.8439, 0.6221], ["In", 0.0976, 0.1769, 0.8298], ["O", 0.3205, 0.8844, 0.6689], ["In", 0.8396, 0.8818, 0.8753], ["O", 0.583, 0.5934, 0.7385], ["In", 0.1414, 0.2151, 0.7038], ["O", 0.9499, 0.124, 0.7954], ["O", 0.6711, 0.8718, 0.7958], ["O", 0.4632, 0.7304, 0.6844], ["In", 0.2955, 0.2885, 0.9367], ["O", 0.4719, 0.2486, 0.8475], ["In", 0.149, 0.4942, 0.9404], ["O", 0.1698, 0.3399, 0.9655], ["O", 0.854, 0.6873, 0.6188], ["In", 0.1818, 0.9669, 0.6422], ["In", 0.0019, 0.8648, 0.7095], ["O", 0.1988, 0.3379, 0.7488], ["O", 0.4743, 0.222, 0.6682], ["In", 0.6523, 0.6278, 0.938], ["In", 0.4787, 0.8427, 0.646], ["O", 0.8284, 0.164, 0.6213], ["O", 0.6621, 0.0269, 0.6683], ["O", 0.9045, 0.7776, 0.7832], ["O", 0.3528, 0.2239, 0.7199], ["O", 0.9902, 0.0948, 0.8673], ["In", 0.7197, 0.0595, 0.8194], ["O", 0.6626, 0.3402, 0.9647], ["O", 0.9868, 0.0121, 0.9665], ["O", 0.7405, 0.2141, 0.7877], ["O", 0.1922, 0.3834, 0.9086], ["O", 0.1574, 0.0875, 0.9163], ["In", 0.349, 0.0422, 0.8211], ["In", 0.5836, 0.2033, 0.7601], ["In", 0.2524, 0.82, 0.764], ["O", 0.7794, 0.1562, 0.9088], ["O", 0.671, 0.3493, 0.6183], ["O", 0.2077, 0.8618, 0.7235], ["In", 0.8542, 0.9322, 0.7682], ["In", 0.3853, 0.5433, 0.7563], ["O", 0.3834, 0.5546, 0.801], ["In", 0.4893, 0.3948, 0.8138], ["O", 0.9843, 0.4885, 0.965]]}, "structure_after_r2scan": {"lattice_angstrom": [[9.228, 5.328, 0.0], [-9.228, 5.328, 0.0], [0.0, 0.0, 46.899]], "sites_fractional": [["Si", 0.0014, 0.4983, 0.5859], ["Si", 0.1681, 0.8283, 0.583], ["Si", 0.002, 0.0004, 0.5847], ["Si", 0.1695, 0.3328, 0.5844], ["Si", 0.3325, 0.6642, 0.5856], ["Si", 0.3323, 0.1643, 0.5832], ["Si", 0.5045, 0.501, 0.5845], ["Si", 0.6674, 0.835, 0.5866], ["Si", 0.5017, 0.0037, 0.5843], ["Si", 0.6689, 0.3369, 0.5829], ["Si", 0.8399, 0.6719, 0.5845], ["Si", 0.8353, 0.1683, 0.5856], ["C", 0.1673, 0.6621, 0.5707], ["C", 0.3343, 0.9992, 0.5705], ["C", 0.1668, 0.1661, 0.5706], ["C", 0.3365, 0.5005, 0.5715], ["C", 0.4999, 0.8333, 0.5724], ["C", 0.4996, 0.3326, 0.5706], ["C", 0.6693, 0.6695, 0.5719], ["C", 0.834, 0.0, 0.5722], ["C", 0.6693, 0.1689, 0.5711], ["C", 0.8368, 0.5027, 0.5711], ["C", 0.0038, 0.836, 0.5705], ["C", 0.0017, 0.3323, 0.5715], ["Si", 0.1668, 0.6653, 0.5308], ["Si", 0.3337, 0.0, 0.5305], ["Si", 0.1663, 0.1665, 0.5306], ["Si", 0.334, 0.5005, 0.5311], ["Si", 0.4998, 0.833, 0.5314], ["Si", 0.4997, 0.3332, 0.5305], ["Si", 0.6671, 0.6676, 0.5313], ["Si", 0.8335, 1.0, 0.5314], ["Si", 0.6675, 0.1672, 0.5308], ["Si", 0.8347, 0.5009, 0.5309], ["Si", 0.0006, 0.834, 0.5306], ["Si", 0.0003, 0.3332, 0.5312], ["C", 0.1667, 0.5, 0.5173], ["C", 0.3333, 0.8333, 0.5173], ["C", 0.1667, 1.0, 0.5173], ["C", 0.3333, 0.3333, 0.5173], ["C", 0.5, 0.6667, 0.5173], ["C", 0.5, 0.1667, 0.5173], ["C", 0.6667, 0.5, 0.5173], ["C", 0.8333, 0.8333, 0.5173], ["C", 0.6667, 1.0, 0.5173], ["C", 0.8333, 0.3333, 0.5173], ["C", 0.0, 0.6667, 0.5173], ["C", 0.0, 0.1667, 0.5173], ["Si", 0.1667, 0.5, 0.4769], ["Si", 0.3333, 0.8333, 0.4769], ["Si", 0.1667, 1.0, 0.4769], ["Si", 0.3333, 0.3333, 0.4769], ["Si", 0.5, 0.6667, 0.4769], ["Si", 0.5, 0.1667, 0.4769], ["Si", 0.6667, 0.5, 0.4769], ["Si", 0.8333, 0.8333, 0.4769], ["Si", 0.6667, 1.0, 0.4769], ["Si", 0.8333, 0.3333, 0.4769], ["Si", 0.0, 0.6667, 0.4769], ["Si", 0.0, 0.1667, 0.4769], ["C", 0.1667, 0.6667, 0.4635], ["C", 0.3333, 0.0, 0.4635], ["C", 0.1667, 0.1667, 0.4635], ["C", 0.3333, 0.5, 0.4635], ["C", 0.5, 0.8333, 0.4635], ["C", 0.5, 0.3333, 0.4635], ["C", 0.6667, 0.6667, 0.4635], ["C", 0.8333, 0.0, 0.4635], ["C", 0.6667, 0.1667, 0.4635], ["C", 0.8333, 0.5, 0.4635], ["C", 0.0, 0.8333, 0.4635], ["C", 0.0, 0.3333, 0.4635], ["Si", 0.1667, 0.6667, 0.4232], ["Si", 0.3333, 0.0, 0.4232], ["Si", 0.1667, 0.1667, 0.4232], ["Si", 0.3333, 0.5, 0.4232], ["Si", 0.5, 0.8333, 0.4232], ["Si", 0.5, 0.3333, 0.4232], ["Si", 0.6667, 0.6667, 0.4232], ["Si", 0.8333, 0.0, 0.4232], ["Si", 0.6667, 0.1667, 0.4232], ["Si", 0.8333, 0.5, 0.4232], ["Si", 0.0, 0.8333, 0.4232], ["Si", 0.0, 0.3333, 0.4232], ["C", 1.0, 0.5, 0.41], ["C", 0.1667, 0.8333, 0.41], ["C", 0.0, 0.0, 0.41], ["C", 0.1667, 0.3333, 0.41], ["C", 0.3333, 0.6667, 0.41], ["C", 0.3333, 0.1667, 0.41], ["C", 0.5, 0.5, 0.41], ["C", 0.6667, 0.8333, 0.41], ["C", 0.5, 1.0, 0.41], ["C", 0.6667, 0.3333, 0.41], ["C", 0.8333, 0.6667, 0.41], ["C", 0.8333, 0.1667, 0.41], ["Si", 1.0, 0.5, 0.3696], ["Si", 0.1667, 0.8333, 0.3696], ["Si", 0.0, 0.0, 0.3696], ["Si", 0.1667, 0.3333, 0.3696], ["Si", 0.3333, 0.6667, 0.3696], ["Si", 0.3333, 0.1667, 0.3696], ["Si", 0.5, 0.5, 0.3696], ["Si", 0.6667, 0.8333, 0.3696], ["Si", 0.5, 1.0, 0.3696], ["Si", 0.6667, 0.3333, 0.3696], ["Si", 0.8333, 0.6667, 0.3696], ["Si", 0.8333, 0.1667, 0.3696], ["C", 0.1667, 0.6667, 0.3561], ["C", 0.3333, 0.0, 0.3561], ["C", 0.1667, 0.1667, 0.3561], ["C", 0.3333, 0.5, 0.3561], ["C", 0.5, 0.8333, 0.3561], ["C", 0.5, 0.3333, 0.3561], ["C", 0.6667, 0.6667, 0.3561], ["C", 0.8333, 0.0, 0.3561], ["C", 0.6667, 0.1667, 0.3561], ["C", 0.8333, 0.5, 0.3561], ["C", 0.0, 0.8333, 0.3561], ["C", 0.0, 0.3333, 0.3561], ["H", 0.1667, 0.6667, 0.3333], ["H", 0.3333, 0.0, 0.3333], ["H", 0.1667, 0.1667, 0.3333], ["H", 0.3333, 0.5, 0.3333], ["H", 0.5, 0.8333, 0.3333], ["H", 0.5, 0.3333, 0.3333], ["H", 0.6667, 0.6667, 0.3333], ["H", 0.8333, 0.0, 0.3333], ["H", 0.6667, 0.1667, 0.3333], ["H", 0.8333, 0.5, 0.3333], ["H", 0.0, 0.8333, 0.3333], ["H", 0.0, 0.3333, 0.3333], ["Si", 0.9942, 0.4966, 0.0007], ["Si", 0.1666, 0.8347, 0.9999], ["Si", 0.998, 0.0032, 0.0006], ["Si", 0.1645, 0.3316, 0.0004], ["Si", 0.3288, 0.6671, 0.9991], ["Si", 0.3306, 0.1654, 0.9982], ["Si", 0.495, 0.4965, 0.9988], ["Si", 0.6632, 0.8273, 0.0011], ["Si", 0.5035, 0.0018, 0.9997], ["Si", 0.6626, 0.3333, 0.9993], ["Si", 0.8343, 0.6669, 0.0003], ["Si", 0.8306, 0.1642, 0.0005], ["C", 0.1627, 0.6656, 0.0129], ["C", 0.3345, 0.0003, 0.0124], ["C", 0.1665, 0.1674, 0.0135], ["C", 0.3311, 0.5011, 0.0125], ["C", 0.4971, 0.8315, 0.013], ["C", 0.4961, 0.3317, 0.0126], ["C", 0.6644, 0.6616, 0.0133], ["C", 0.829, 0.9975, 0.0138], ["C", 0.6661, 0.1683, 0.0134], ["C", 0.8304, 0.4992, 0.0134], ["C", 0.0001, 0.8348, 0.0131], ["C", 0.9981, 0.3317, 0.0135], ["Si", 0.166, 0.6665, 0.0535], ["Si", 0.3338, 0.0004, 0.0532], ["Si", 0.1671, 0.1671, 0.0536], ["Si", 0.3332, 0.5004, 0.0533], ["Si", 0.499, 0.8328, 0.0535], ["Si", 0.4991, 0.3329, 0.0531], ["Si", 0.6661, 0.6651, 0.0536], ["Si", 0.8325, 0.9997, 0.0538], ["Si", 0.6663, 0.167, 0.0536], ["Si", 0.8326, 0.4997, 0.0536], ["Si", 0.0002, 0.8336, 0.0536], ["Si", 0.9996, 0.3328, 0.0537], ["C", 0.1667, 0.5, 0.067], ["C", 0.3333, 0.8333, 0.067], ["C", 0.1667, 1.0, 0.067], ["C", 0.3333, 0.3333, 0.067], ["C", 0.5, 0.6667, 0.067], ["C", 0.5, 0.1667, 0.067], ["C", 0.6667, 0.5, 0.067], ["C", 0.8333, 0.8333, 0.067], ["C", 0.6667, 1.0, 0.067], ["C", 0.8333, 0.3333, 0.067], ["C", 0.0, 0.6667, 0.067], ["C", 0.0, 0.1667, 0.067], ["Si", 0.1667, 0.5, 0.1074], ["Si", 0.3333, 0.8333, 0.1074], ["Si", 0.1667, 1.0, 0.1074], ["Si", 0.3333, 0.3333, 0.1074], ["Si", 0.5, 0.6667, 0.1074], ["Si", 0.5, 0.1667, 0.1074], ["Si", 0.6667, 0.5, 0.1074], ["Si", 0.8333, 0.8333, 0.1074], ["Si", 0.6667, 1.0, 0.1074], ["Si", 0.8333, 0.3333, 0.1074], ["Si", 0.0, 0.6667, 0.1074], ["Si", 0.0, 0.1667, 0.1074], ["C", 0.1667, 0.6667, 0.1208], ["C", 0.3333, 0.0, 0.1208], ["C", 0.1667, 0.1667, 0.1208], ["C", 0.3333, 0.5, 0.1208], ["C", 0.5, 0.8333, 0.1208], ["C", 0.5, 0.3333, 0.1208], ["C", 0.6667, 0.6667, 0.1208], ["C", 0.8333, 0.0, 0.1208], ["C", 0.6667, 0.1667, 0.1208], ["C", 0.8333, 0.5, 0.1208], ["C", 0.0, 0.8333, 0.1208], ["C", 0.0, 0.3333, 0.1208], ["Si", 0.1667, 0.6667, 0.1611], ["Si", 0.3333, 0.0, 0.1611], ["Si", 0.1667, 0.1667, 0.1611], ["Si", 0.3333, 0.5, 0.1611], ["Si", 0.5, 0.8333, 0.1611], ["Si", 0.5, 0.3333, 0.1611], ["Si", 0.6667, 0.6667, 0.1611], ["Si", 0.8333, 0.0, 0.1611], ["Si", 0.6667, 0.1667, 0.1611], ["Si", 0.8333, 0.5, 0.1611], ["Si", 0.0, 0.8333, 0.1611], ["Si", 0.0, 0.3333, 0.1611], ["C", 1.0, 0.5, 0.1744], ["C", 0.1667, 0.8333, 0.1744], ["C", 0.0, 0.0, 0.1744], ["C", 0.1667, 0.3333, 0.1744], ["C", 0.3333, 0.6667, 0.1744], ["C", 0.3333, 0.1667, 0.1744], ["C", 0.5, 0.5, 0.1744], ["C", 0.6667, 0.8333, 0.1744], ["C", 0.5, 1.0, 0.1744], ["C", 0.6667, 0.3333, 0.1744], ["C", 0.8333, 0.6667, 0.1744], ["C", 0.8333, 0.1667, 0.1744], ["Si", 1.0, 0.5, 0.2147], ["Si", 0.1667, 0.8333, 0.2147], ["Si", 0.0, 0.0, 0.2147], ["Si", 0.1667, 0.3333, 0.2147], ["Si", 0.3333, 0.6667, 0.2147], ["Si", 0.3333, 0.1667, 0.2147], ["Si", 0.5, 0.5, 0.2147], ["Si", 0.6667, 0.8333, 0.2147], ["Si", 0.5, 1.0, 0.2147], ["Si", 0.6667, 0.3333, 0.2147], ["Si", 0.8333, 0.6667, 0.2147], ["Si", 0.8333, 0.1667, 0.2147], ["C", 0.1667, 0.6667, 0.2282], ["C", 0.3333, 0.0, 0.2282], ["C", 0.1667, 0.1667, 0.2282], ["C", 0.3333, 0.5, 0.2282], ["C", 0.5, 0.8333, 0.2282], ["C", 0.5, 0.3333, 0.2282], ["C", 0.6667, 0.6667, 0.2282], ["C", 0.8333, 0.0, 0.2282], ["C", 0.6667, 0.1667, 0.2282], ["C", 0.8333, 0.5, 0.2282], ["C", 0.0, 0.8333, 0.2282], ["C", 0.0, 0.3333, 0.2282], ["H", 0.1667, 0.6667, 0.251], ["H", 0.3333, 0.0, 0.251], ["H", 0.1667, 0.1667, 0.251], ["H", 0.3333, 0.5, 0.251], ["H", 0.5, 0.8333, 0.251], ["H", 0.5, 0.3333, 0.251], ["H", 0.6667, 0.6667, 0.251], ["H", 0.8333, 0.0, 0.251], ["H", 0.6667, 0.1667, 0.251], ["H", 0.8333, 0.5, 0.251], ["H", 0.0, 0.8333, 0.251], ["H", 0.0, 0.3333, 0.251], ["In", 0.6651, 0.197, 0.6456], ["O", 0.3631, 0.0446, 0.7758], ["O", 0.3755, 0.9935, 0.8984], ["O", 0.8784, 0.7486, 0.8594], ["In", 0.1487, 0.4753, 0.6464], ["O", 0.1598, 0.0364, 0.6807], ["O", 0.0615, 0.0529, 0.7395], ["O", 0.6565, 0.8076, 0.9665], ["O", 0.1391, 0.3772, 0.8462], ["O", 0.7064, 0.5061, 0.9062], ["In", 0.4737, 0.8937, 0.8756], ["In", 0.7199, 0.5301, 0.644], ["O", 0.9161, 0.6649, 0.7244], ["O", 0.7884, 0.8238, 0.9192], ["In", 0.5559, 0.3736, 0.8772], ["O", 0.0789, 0.7754, 0.9079], ["In", 0.572, 0.3756, 0.7025], ["O", 0.1813, 0.3334, 0.6194], ["In", 0.2826, 0.7301, 0.7016], ["O", 0.5193, 0.0026, 0.9646], ["O", 0.1705, 0.813, 0.6171], ["O", 0.1039, 0.5501, 0.6855], ["O", 0.8255, 0.1599, 0.9655], ["In", 0.9467, 0.2726, 0.8815], ["O", 0.0174, 0.4638, 0.794], ["In", 0.3452, 0.8751, 0.9386], ["O", 0.2585, 0.39, 0.6745], ["O", 0.7173, 0.4017, 0.7354], ["O", 0.5155, 0.5268, 0.852], ["O", 0.3237, 0.1587, 0.9636], ["In", 0.9111, 0.473, 0.7077], ["O", 0.5988, 0.5423, 0.6773], ["In", 0.1639, 0.5774, 0.8268], ["O", 0.7637, 0.3939, 0.6741], ["In", 0.9153, 0.6015, 0.8868], ["In", 0.7584, 0.097, 0.7086], ["O", 0.8465, 0.8453, 0.6793], ["O", 0.4894, 0.825, 0.9158], ["O", 0.9492, 0.4423, 0.9072], ["In", 0.9685, 0.7451, 0.8202], ["O", 0.3076, 0.6893, 0.7457], ["O", 0.5178, 0.4976, 0.6196], ["O", 0.174, 0.7672, 0.8062], ["In", 0.6918, 0.9695, 0.9387], ["O", 0.9744, 0.5669, 0.8454], ["O", 0.3299, 0.6567, 0.6213], ["In", 0.3682, 0.0555, 0.6969], ["O", 0.2816, 0.2211, 0.8071], ["O", 0.948, 0.1574, 0.6828], ["O", 0.5071, 0.0153, 0.6193], ["In", 0.3633, 0.3334, 0.6447], ["O", 0.482, 0.9727, 0.8341], ["In", 0.8508, 0.0074, 0.648], ["O", 0.3135, 0.673, 0.9633], ["O", 0.6561, 0.8858, 0.8582], ["In", 0.7971, 0.3113, 0.9397], ["O", 0.843, 0.6747, 0.9648], ["In", 0.1844, 0.9712, 0.884], ["In", 0.8142, 0.3879, 0.8176], ["In", 0.7629, 0.5901, 0.759], ["O", 0.7496, 0.5348, 0.8038], ["O", 0.347, 0.6708, 0.8551], ["O", 0.9999, 0.4889, 0.6204], ["O", 0.905, 0.2941, 0.73], ["In", 0.5407, 0.7179, 0.8285], ["O", 0.321, 0.1554, 0.6185], ["In", 0.3154, 0.4667, 0.8746], ["O", 0.3594, 0.31, 0.8951], ["O", 0.1673, 0.8389, 0.9643], ["O", 0.5015, 0.3449, 0.7706], ["O", 0.1565, 0.9847, 0.8408], ["In", 0.002, 0.8621, 0.9413], ["O", 0.7367, 0.9193, 0.7315], ["In", 0.6471, 0.7356, 0.6998], ["O", 0.0068, 0.001, 0.6203], ["In", 0.009, 0.3108, 0.7672], ["O", 0.5608, 0.0992, 0.7206], ["O", 0.8056, 0.2421, 0.8475], ["O", 0.484, 0.4918, 0.9636], ["In", 0.2734, 0.1905, 0.7612], ["O", 0.6646, 0.8455, 0.622], ["In", 0.0976, 0.1695, 0.8294], ["O", 0.3222, 0.885, 0.669], ["In", 0.8341, 0.8946, 0.8785], ["O", 0.5938, 0.6076, 0.7379], ["In", 0.1447, 0.2227, 0.7031], ["O", 0.9579, 0.1332, 0.7942], ["O", 0.6807, 0.8763, 0.7995], ["O", 0.4634, 0.731, 0.6848], ["In", 0.2336, 0.2352, 0.9348], ["O", 0.5397, 0.2759, 0.8383], ["In", 0.148, 0.4973, 0.9415], ["O", 0.1643, 0.3357, 0.965], ["O", 0.8553, 0.6889, 0.6188], ["In", 0.17, 0.9634, 0.6409], ["In", 0.01, 0.8764, 0.7096], ["O", 0.2108, 0.3535, 0.7488], ["O", 0.4776, 0.2299, 0.6671], ["In", 0.6595, 0.6247, 0.9405], ["In", 0.4786, 0.8413, 0.6456], ["O", 0.829, 0.1657, 0.6208], ["O", 0.6636, 0.0256, 0.6681], ["O", 0.9188, 0.7974, 0.7798], ["O", 0.3578, 0.2305, 0.7192], ["O", 0.9619, 0.0978, 0.8634], ["In", 0.7078, 0.0569, 0.8222], ["O", 0.6606, 0.3399, 0.9646], ["O", 0.9975, 0.0142, 0.9663], ["O", 0.7211, 0.2055, 0.7896], ["O", 0.166, 0.384, 0.908], ["O", 0.0934, 0.0455, 0.9122], ["In", 0.3628, 0.0665, 0.821], ["In", 0.5841, 0.2048, 0.7589], ["In", 0.2391, 0.8221, 0.7648], ["O", 0.7658, 0.1419, 0.9096], ["O", 0.6693, 0.3462, 0.6178], ["O", 0.2122, 0.8721, 0.7236], ["In", 0.852, 0.9438, 0.7684], ["In", 0.3964, 0.5604, 0.755], ["O", 0.4168, 0.5581, 0.7989], ["In", 0.5022, 0.4174, 0.8112], ["O", 0.9814, 0.484, 0.9654]]}, "definitions": "The barrier for holes is the channel's valence edge less the insulator's, and that for electrons is the insulator's conduction edge less the channel's. By our own rule, the glass's valence edge passes over one filled level for every 20 anions, which in oxides usually puts it 0.2 to 0.7 eV under the highest, and with nitrogen can put it further. Its conduction edge passes over up to as many empty levels that are spread over fewer than ten atoms.", "notes_on_the_results": {"known_limit": "Against 12 measured cases on GaN and SiC, ten of this method's conduction edges were within about 0.8 eV, as often high as low. MgO's was about 3 eV too low, and that of an oxide of Al and Ti 1.5 eV too high. So a change in the barrier for electrons between insulators was no better than predicting none. "}, "run_times": ["r²SCAN and HSE06 on the channel's crystal (8 atoms): 8 s on 16 vCPUs (Intel Xeon).", "melt, quench and vibrations of the glass with PET-MAD, 6 runs (115 atoms): 1,498 to 3,510 s each on 4 vCPUs (AMD EPYC, Intel Xeon).", "r²SCAN relaxation of the glass in the DFT code, 6 runs (115 atoms): 99 to 531 s each on 16 vCPUs (AMD EPYC, Intel Xeon).", "levels of the glass in the DFT code, once with HSE06 and twice with dielectric-dependent PBE0, 6 runs (115 atoms): 359 to 813 s each on 16 vCPUs (AMD EPYC, Intel Xeon).", "melt and quench of the insulator on the channel with PET-MAD, 10 runs (290 atoms): 817 to 3,696 s each on 16 vCPUs (AMD EPYC, Intel Xeon).", "r²SCAN relaxation of the stack in the DFT code, 10 runs (386 atoms): 225 to 794 s each on 16 vCPUs (AMD EPYC, Intel Xeon)."]}